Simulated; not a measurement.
{"formula": "Y3Ni2Ir7", "space_group": "R-3m", "property": "orbital make-up of the electronic states", "method": {"name": "r²SCAN, with Löwdin's projections of the states", "program": "our DFT code", "known_error": "In our tests on 61 crystals, our DFT code and VASP agreed within 0.05 eV on a centre and 1 point on a share nine times in ten, but another choice of orbitals often changes a share by 10 to 60% of itself, and typically moves a centre by 0.1 eV, or by 0.3 for an early metal's d and 0.7 for a metal's p."}, "notes": ["Our DFT code projects the states on free atoms' orbitals, made orthogonal by Löwdin's method, and our own script averages over energy, so counts and shares are approximate.", "A shell's centre is the mean energy of the middle 80% of its filled states, over all its element's atoms, and its marks are the means around their 10% and 90% points. Its count includes its share of the bonds, so a formally empty shell has one too.", "Energies are from the Fermi level, and states are counted down to −12 eV, or −17 for Y 4d. A shell may have gaps between its marks, so its centre is a mean and needn't be a level. Weight in a distant band can pull a mark far out, and the centre too.", "Densities of states are of both spins, and are converged to about 5%, except beside narrow peaks and in dips. Those at the Fermi level are averaged over about 0.1 eV, so beside a steep edge they take in its tail.", "The rest of the states lies in shells that aren't named, such as most elements' outer s, or in no orbital, as between the atoms. Most metals' empty p shells aren't projected on, so their neighbours' counts and shares take in part of that weight.", "The d shell of Y is wide enough to take in part of the neighbours' states, so its weight in the filled states and at the Fermi level can be too high.", "These states are calculated without spin–orbit coupling, which would split Ir 5d."], "structure": {"cell": {"a": 5.253, "c": 25.214}, "sites": [["Y", "3a", 0, 0, 0], ["Y", "6c", 0, 0, 0.14], ["Ni", "6c", 0, 0, 0.3334], ["Ir", "3b", 0, 0, 0.5], ["Ir", "18h", 0.1657, 0.8343, 0.2539]], "relaxed_in": "r²SCAN", "starting_structure": "a calculated one from the Alexandria database"}, "values": {"filled_shells": {"Y 4d": {"electrons_per_atom": 2.1, "centre_eV": -2.93, "lower_mark_eV": -5.6, "upper_mark_eV": -0.8}, "Ni 3d": {"electrons_per_atom": 8.8, "centre_eV": -1.93, "lower_mark_eV": -4.1, "upper_mark_eV": -0.7}, "Ir 5d": {"electrons_per_atom": 8.0, "centre_eV": -3.17, "lower_mark_eV": -5.5, "upper_mark_eV": -0.7}}, "states_at_the_fermi_level_per_eV_per_atom": 0.84, "mean_states_per_eV_per_atom_in_ranges_from_the_fermi_level": {"−1.5 to 0 eV": 1.31, "−0.3 to 0 eV": 0.95, "0 to 0.3 eV": 0.56, "0 to 1.5 eV": 0.64}, "shares_at_the_fermi_level_percent": {"Ir 5d": 67, "Ni 3d": 17, "Y 4d": 9, "the rest": 7}, "states_at_the_fermi_level_per_eV_per_atom_of_its_element": {"Y 4d": 0.29, "Ni 3d": 0.87, "Ir 5d": 0.96}}, "ground_state": {"method": "r²SCAN", "program": "our DFT code", "energy_above_hull_meV_per_atom": 0, "magnetic_order": "none"}, "notes_on_the_results": {"notes": ["Within 1.5 eV of the Fermi level the density of states, per eV and atom and averaged over about 0.1 eV, is highest (2.24) at −1.15 eV. It stays above half of that from −1.53 to −0.63 eV, which reaches beyond those 1.5 eV. Within 1.5 eV of the Fermi level it is lowest (0.42) at +0.30 eV."]}, "run_times": {"this_property": ["Our DFT code, r²SCAN single point with density of states (12 atoms, 8×8×8 k-mesh, 15×15×15 k-mesh for the density of states): 37 s on 16 vCPUs (AMD EPYC)."]}}